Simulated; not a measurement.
{"formula": "C18H8N2", "space_group": "P2_1/c", "property": "effective masses", "method": {"name": "r²SCAN+rVV10 without spin–orbit coupling or phonons, as the bare bands' conductivity masses, averaged over each edge's carriers at 300 K", "program": "The DFT code and BoltzTraP2 26.3.1"}, "notes": ["A carrier's mass is the harmonic mean over directions.", "The distance to the next band is the least at one k-point, among the states within 0.1 eV of the edge.", "Coordinates of k are in the reciprocal axes of the conventional cell.", "The remaining notes are on the crystal's structure and ground state.", "In a crystal of molecules, the gap in r²SCAN+rVV10 was typically 35 to 45% narrower than by G₀W₀ in our tests."], "caution": "Some of these results are doubtful; see the notes after them.", "structure": {"cell": {"a": 3.708, "b": 17.658, "c": 9.701, "beta": 101.58}, "sites": [["C", "4e", 0.0044, 0.0985, 0.1278], ["C", "4e", 0.0685, 0.7496, 0.3308], ["C", "4e", 0.0905, 0.0165, 0.5582], ["C", "4e", 0.1742, 0.1352, 0.2497], ["C", "4e", 0.2148, 0.6412, 0.4792], ["C", "4e", 0.2504, 0.7192, 0.4574], ["C", "4e", 0.2596, 0.0463, 0.6669], ["C", "4e", 0.3989, 0.607, 0.6046], ["C", "4e", 0.4382, 0.0778, 0.7861], ["H", "4e", 0.0402, 0.0382, 0.1155], ["H", "4e", 0.0931, 0.6904, 0.8101], ["H", "4e", 0.3472, 0.1036, 0.3339], ["H", "4e", 0.4223, 0.7534, 0.5376], ["N", "4e", 0.1406, 0.2093, 0.2717]], "relaxed_in": "r²SCAN+rVV10", "starting_structure": "a measured one from the Crystallography Open Database"}, "values": {"electron_mass_mₑ": 5.2, "electron_masses_by_direction_mₑ": {"at 29° from [101]": 3.6, "at 20° from [10−1]": 5.2, "along b": 9.4}, "electron_density_of_states_mass_mₑ": 7.1, "effective_density_of_conduction_states_at_300_K_per_cm3": 4.7e+20, "conduction_bottom_at": "zone-boundary point k = (0.5, 0, 0)", "distance_to_the_next_conduction_band_eV": 0.0, "hole_mass_mₑ": 7.9, "hole_masses_by_direction_mₑ": {"at 18° from [101]": 3.7, "at 28° from a": 12, "along b": 38}, "hole_density_of_states_mass_mₑ": 9.7, "effective_density_of_valence_states_at_300_K_per_cm3": 7.6e+20, "valence_top_at": "near k = (0.12, 0, 0.26)", "distance_to_the_next_valence_band_eV": 0.0}, "ground_state": {"method": "r²SCAN+rVV10", "program": "dft", "energy_above_hull_meV_per_atom": 477, "magnetic_order": "none"}, "notes_on_the_results": {"notes": ["HSE06 puts the conduction bottom at zone-boundary point k = (0, 0.5, 0.5), so the electrons' masses may differ from these.", "HSE06 puts the valence top at zone-boundary point k = (0, 0.5, 0.5), so the holes' masses may differ from these."], "on_the_method": {"known_error": "We have no test on crystals of molecules or on bands as narrow as its electrons' and holes', whose masses depend strongly on the functional, and whose real carriers often hop as small polarons."}}, "run_times": {"this_property": ["r²SCAN+rVV10 single point with band energies, 6 runs (56 atoms, 16 k-points): from 5 s (bands at 1 k-point) to 65 s (bands at 320 k-points) on 16 vCPUs, summing to 3.0 min.", "BoltzTraP2, band interpolation and Boltzmann transport (56 atoms, 9 bands, 274 irreducible k-points): 5 s on 4 vCPUs (Intel Xeon).", "Together these used 48 vCPU-minutes."]}}